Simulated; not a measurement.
{"property": "XPS core-level shifts at a defect", "host": "monoclinic HfO₂", "formula": "HfO2", "space_group": "P2_1/c", "defect": "La on a site of Hf next to S on a site of O", "symbol": "La_Hf–S_O(-1)", "charge": -1, "series": ["Core-level shifts of S in monoclinic HfO₂", "Core-level shifts of the host's atoms around a guest on a site of Hf next to S on a site of O in monoclinic HfO₂"], "method": "Every value is calculated by DFT, and not measured, in the plane-wave PAW program VASP 6.6.1. The cell has 144 sites, on a lattice from r²SCAN in our DFT code, with one mean-value k-point, a cutoff of 410 eV and the PAW files Hf_sv_GW, La, O and S_GW. The start is the lowest state of this charge in an earlier search of many sites, shapes and spins, in r²SCAN and HSE06. Its relaxation is in the meta-GGA r²SCAN, as a closed shell. That state's bonds, charges and core levels are used to choose at most three atoms, within 5.5 Å of the defect. On that structure, r²SCAN, the screened hybrid HSE06 and the GGA PBEsol give each one's binding energy as the difference of two total energies (ΔSCF), without and with a whole core hole. Its electron leaves the cell, the valence electrons relax, and the atoms and the other core electrons are held. The hole has no spin, and there is no spin–orbit coupling. Such an energy holds a constant of the PAW file, so only its shift is given, from a reference in the same supercell. Our own code aligns each cell with the perfect one by its far atoms' core levels, and takes out the potential of a charged defect's images, as Kumagai and Oba's point charges (Phys. Rev. B 89, 195205) in the crystal's calculated static permittivity. Bader charges are from critic2, with the smooth valence density summed in the whole density's basins, so they can differ from all-electron ones. The warm-ups start from neutral atoms' density, which in a charged cell draws a harmless warning from VASP's mixer (BRMIX).", "definitions": "A positive shift is to a higher binding energy. It's that between two peaks of one sample, with one Fermi level, in the limit of few defects. A defect that moves the Fermi level also moves all the peaks together, which isn't counted. A charged defect's own potential is counted, with no screening by free carriers or by a nearby defect of the other sign. The initial-state part is from the Kohn–Sham core level in the ground state, and the screening part is the rest, which is negative where the electrons screen the hole better than at the reference. The final state is the one that an SCF with a closed shell reached, and there are no satellites, widths or intensities. Few atoms lie beside a dilute defect, so a shift doesn't show that its peak could be seen. A small v is a vacancy.", "lab_check": "This method missed its lab check, whose mark was a mean miss of 25%. On 36 shifts of a host's atom with one or two known bonds changed, r²SCAN's mean miss was 0.63 eV, or 56% of the measured shifts' mean size (59% in HSE06 and 52% in PBEsol). Of the 34 that were measured at 0.3 eV or more, it gave 33 the right sign and 1 almost no shift, but it gave the smaller shift of Si–H in silicon the wrong sign. All are lines of O, C, Si, Ge or As, so no metal's line was checked, and none was measured at a lone defect in a bulk crystal. They are of the same bond at a surface, at an interface or in a film, where its strain, screening and charge differ. Our shift was too large in 13 of the 14 where our defect was charged (mostly O–H), and too small in 15 of the 22 where it was neutral. On 6 shifts between two forms of a guest, mostly in heavily doped or implanted samples, r²SCAN's mean miss was 2.55 eV (89%), with every sign right. Most of that miss is from two shifts in SiO₂ between forms of opposite charge, which it made about 2.5 times too large.", "known_error": "In our tests in r²SCAN, a cell about twice as large moved 35 shifts at 16 charged defects by a mean 0.02 eV (1.5% of their mean size) and at most 0.08, and 12 shifts at 6 neutral ones by a mean 0.04 eV (6%) and at most 0.15, at a deep defect in silicon. A cutoff of 600 eV with harder PAW files for the light elements moved 20 shifts by a mean 0.01 eV (0.7%). Like atoms' core levels in the perfect cells differ by up to 0.04 eV, and mostly by under 0.01, so a shift of under 0.1 eV means little. Searching 61 defects again, with three times the random moves, found a lower state at 7 of their 183 stable charges (4%).", "notes": ["A list of an atom's neighbours stops at twelve or fourteen, and may skip mere contacts, so more atoms can lie within its range of lengths.", "La's own line isn't given, as charge that falls into its 4f shell splits that line.", "In our tests on a few gas molecules, the frozen core of this PAW file for S made S 2p shifts about 6% larger than all-electron ΔSCF's in PySCF.", "In our tests on a few gas molecules, this PAW file for Hf, with its frozen core, made Hf 4f shifts from the HfO₂ molecule's line about 0.3 eV (19%) larger than all-electron ΔSCF's in PySCF."], "lines": [{"line": "S 2p", "atom": "S2", "which": "the defect's own S", "neighbours_in_r²SCAN": "4 Hf at 2.40 to 3.21 Å, 9 O at 2.64 to 3.08 Å and 1 La at 2.76 Å", "Bader_charge_in_r²SCAN_e": -1.15, "against": "the line of S_O(0) in the same crystal", "shift_eV": {"r²SCAN": -0.31, "HSE06": -0.32, "PBEsol": -0.29}, "agreement_between_methods": "The three methods agree on the sign. They span 0.03 eV, or 10% of their mean size.", "parts_in_r²SCAN_eV": {"initial_state": -0.27, "screening": -0.04}, "alignment_and_images_included_in_r²SCAN_eV": -0.1, "reference_sites_in_r²SCAN": [{"neighbours": "5 Hf at 2.37 to 3.18 Å and 8 O at 2.68 to 3.00 Å", "Bader_charge_e": -1.11}]}, {"line": "Hf 4f", "atom": "Hf7", "which": "the Hf whose bonds the defect changes most, or one of several such, which is on or near a site of its own, 2.4 Å from the nearest part of the defect", "neighbours_in_r²SCAN": "6 O at 2.06 to 2.23 Å and 1 S at 2.42 Å", "Bader_charge_in_r²SCAN_e": 2.54, "against": "the line of Hf in the perfect crystal", "shift_eV": {"r²SCAN": -0.48, "HSE06": -0.48, "PBEsol": -0.47}, "agreement_between_methods": "The three methods agree on the sign. They span 0.01 eV, or 2% of their mean size.", "parts_in_r²SCAN_eV": {"initial_state": -0.3, "screening": -0.18}, "alignment_and_images_included_in_r²SCAN_eV": -0.02, "reference_sites_in_r²SCAN": [{"neighbours": "7 O at 2.04 to 2.25 Å", "Bader_charge_e": 2.65}]}, {"line": "O 1s", "atom": "O3", "which": "the O whose bonds the defect changes most, or one of several such, which is on or near a site of its own, 2.2 Å from the nearest part of the defect", "neighbours_in_r²SCAN": "2 Hf at 1.97 to 2.09 Å and 1 La at 2.25 Å", "Bader_charge_in_r²SCAN_e": -1.29, "against": "the line of O on the same kind of site in the perfect crystal", "shift_eV": {"r²SCAN": -0.54, "HSE06": -0.56, "PBEsol": -0.52}, "shift_from_the_mean_line_of_all_its_sites_eV": {"r²SCAN": -0.79, "HSE06": -0.81, "PBEsol": -0.76}, "agreement_between_methods": "The three methods agree on the sign. They span 0.04 eV, or 7% of their mean size.", "parts_in_r²SCAN_eV": {"initial_state": -0.51, "screening": -0.03}, "alignment_and_images_included_in_r²SCAN_eV": -0.02, "reference_sites_in_r²SCAN": [{"share": 0.5, "neighbours": "4 Hf at 2.14 to 2.25 Å", "Bader_charge_e": -1.35, "shift_from_the_mean_eV": 0.24}, {"is_this_atom's": true, "share": 0.5, "neighbours": "3 Hf at 2.04 to 2.14 Å", "Bader_charge_e": -1.29, "shift_from_the_mean_eV": -0.24}]}], "structure_in_r²SCAN": {"shape": "One La lies on a 7-fold site of Hf, with 6 O at 2.25 to 2.49 Å and 1 S at 2.76 Å. One S lies 0.91 Å from a 3-fold site of O, with 3 Hf at 2.40 to 2.83 Å, 8 O at 2.64 to 3.07 Å and 1 La at 2.76 Å. Those two atoms are 2.76 Å apart. The site of O that holds S is of kind 2 of 2, which has 3 Hf at 2.04 to 2.14 Å in the perfect crystal.", "largest_force_eV_per_Å": 0.03, "triplet_above_the_closed_shell_at_this_structure_and_k_point_eV": 3.94, "nearest_and_most_shifted_atoms": {"columns": "atom, x, y and z (Å from the defect's middle), Bader charge (e), and initial-state shift (eV; Hf 4f, O 1s and S 2p) from its own site in the perfect crystal, or for one of the defect's own atoms from its reference", "rows": ["La1 -0.213 -0.161 -1.356 +2.09 –", "S2 0.213 0.161 1.356 -1.15 -0.27", "O3 0.930 1.653 -2.023 -1.29 -0.51", "O4 1.776 -1.136 -0.946 -1.29 -0.41", "O5 -1.045 -1.680 -2.863 -1.34 -0.34", "Hf6 -0.883 2.290 1.395 +2.53 -0.28", "Hf7 2.463 -0.616 0.929 +2.54 -0.30", "O8 -1.481 1.053 -3.050 -1.35 -0.45", "O9 -1.507 -1.790 -0.075 -1.33 -0.41", "O10 -1.958 1.205 -0.224 -1.35 -0.47", "O11 1.232 -2.267 1.503 -1.29 -0.34", "O12 -0.176 1.774 3.511 -1.29 -0.42", "Hf13 -1.089 -0.024 3.866 +2.63 -0.15", "O14 -1.812 -1.550 2.526 -1.35 -0.34", "O15 -2.380 1.021 2.353 -1.35 -0.31", "O16 2.907 0.960 2.314 -1.35 -0.15"]}, "references": {"S_O(0)": "One S lies 0.70 Å from a 3-fold site of O, with 4 Hf at 2.37 to 3.05 Å and 8 O at 2.68 to 3.00 Å. The site of O that holds S is of kind 2 of 2, which has 3 Hf at 2.04 to 2.14 Å in the perfect crystal."}, "primitive_cell_Å": ["5.1136 0.0000 -0.0068", "0.0000 5.1816 0.0000", "-0.8647 0.0000 5.2237"], "supercell_matrix": [[-1, 2, -1], [1, 2, 1], [2, -1, -1]], "nearest_image_Å": 12.4}, "run_times": ["r²SCAN relaxation in VASP, with core levels and a triplet's single point, 2 runs (144 atoms): 564 to 1,115 s each on 16 vCPUs (AMD EPYC).", "r²SCAN relaxation of the perfect cell in VASP, with core levels and Bader charges (144 atoms): 341 s on 16 vCPUs (AMD EPYC).", "r²SCAN single point in VASP, and its Bader charges in critic2, 3 runs (144 atoms): 274 to 348 s each on 16 vCPUs (AMD EPYC).", "r²SCAN single points without a core hole and with each, in VASP, from a semilocal warm-up, 4 runs (144 atoms): 305 to 891 s each on 16 vCPUs (AMD EPYC, Intel Xeon).", "HSE06 single point without a core hole, in VASP, from a semilocal warm-up, 3 runs (144 atoms): 1,096 to 2,351 s each on 16 vCPUs (AMD EPYC, Intel Xeon).", "HSE06 single point with a core hole, in VASP, from a semilocal warm-up, 7 runs (144 atoms): 1,254 to 2,265 s each on 16 vCPUs (AMD EPYC, Intel Xeon).", "PBEsol single points without a core hole and with each, in VASP, from a semilocal warm-up, 4 runs (144 atoms): 185 to 1,623 s each on 16 vCPUs (AMD EPYC).", "PBEsol single point without a core hole, in VASP, from a semilocal warm-up (144 atoms): 222 s on 16 vCPUs (AMD EPYC)."]}